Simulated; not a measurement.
{"formula": "Cs3IrH6", "space_group": "Fm-3m", "property": "refractive index and optical absorption", "method": {"name": "r²SCAN by independent particles, moved to HSE06's gap, without excitons, local fields, phonons or spin–orbit coupling", "program": "dft", "known_error": "In our tests on 54 crystals with direct gaps over 1.2 eV, it missed the refractive index measured below the gap by 3% on average, while Abbe numbers were about a quarter too high, and absorption near the edge was often only half the measured."}, "notes": ["If p, d or f levels of Ir form a band edge, spin–orbit coupling mixes them, which can brighten a weak or forbidden transition, though not one that parity forbids.", "If this gap lies between the filled and the empty d levels of Ir, excitations within that shell can absorb light far below it.", "The onsets share the error of HSE06's gap. In our tests on nine compounds of Pd, Pt or Ir without moments, none an oxide, fluoride or chloride, HSE06 missed the measured gap by 0.3 eV on average, either way.", "The remaining notes are on the crystal's structure and ground state.", "The gap in r²SCAN is typically 20 to 30% too narrow, by our tests.", "With spin–orbit coupling a gap in r²SCAN is usually too narrow, so it needn't be nearer the real one than the gap without."], "caution": "Some of these results are doubtful; see the notes after them.", "structure": {"cell": {"a": 9.097}, "sites": [["Cs", "4a", 0, 0, 0], ["Cs", "8c", 0.25, 0.25, 0.25], ["Ir", "4b", 0.5, 0.5, 0.5], ["H", "24e", 0.3155, 0, 0]], "relaxed_in": "r²SCAN", "starting_structure": "a calculated one from the Alexandria database"}, "values": {"refractive_index_at_long_wavelengths": 1.88, "electronic_permittivity": 3.55, "refractive_index_at_589_nm": 1.93, "abbe_number": 26, "onset_of_direct_absorption_at_1_per_μm_eV": 4.63, "onset_above_band_gap_eV": 0.46, "onset_of_direct_absorption_at_10_per_μm_eV": 4.99, "direct_absorption_at_589_nm_per_μm": 0, "efficiency_of_an_ideal_solar_cell_0.5_μm_thick_by_direct_absorption_percent": 0.0}, "ground_state": {"method": "r²SCAN", "program": "dft", "energy_above_hull_meV_per_atom": 0, "magnetic_order": "none"}, "notes_on_the_results": {"notes": ["Every transition is moved up by 0.96 eV, which makes the least direct gap 4.17 eV, as in HSE06. That is also its band gap.", "The transition across r²SCAN's least direct gap, at Γ, is forbidden or nearly so: its Kane energy 2|p|²/m is under 0.01 eV. The first transition at that point whose mean Kane energy is 1 eV or more lies 1.32 eV higher.", "Direct absorption that is under 1 per μm, but can still matter in a thick piece, begins at the least direct gap of 4.17 eV.", "Up to 11 eV, the mean ε₂, smoothed by 0.1 eV, has peaks of 7.0 at 5.9 eV, 4.7 at 6.8 eV, 4.3 at 8.6 eV and 1.8 at 10.0 eV.", "Spin–orbit coupling, which is left out, narrows the least direct gap by 0.39 eV, and may move the onsets by as much."]}, "run_times": {"this_property": ["HSE06 single point with band energies (10 atoms, 3×3×3 k-mesh, bands at 4 k-points): 15 s on 16 vCPUs (Intel Xeon).", "r²SCAN single point with independent-particle optics (10 atoms, 5×5×5 k-mesh, 68 bands, k·p interpolation between the k-points): 21 s on 4 vCPUs (AMD EPYC).", "r²SCAN single point with independent-particle optics (10 atoms, 5×5×5 k-mesh, 1 k-point for the optics, 24 empty bands): 7 s on 4 vCPUs (AMD EPYC).", "Together these used 5.9 vCPU-minutes."]}}